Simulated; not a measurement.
{"formula": "Rb2PrHoO4", "space_group": "P2/m", "property": "refractive index and optical absorption", "method": {"name": "r²SCAN by independent particles, moved to HSE06's gap, without excitons, local fields, phonons or spin–orbit coupling", "program": "our DFT code", "known_error": "We have no test with 4f electrons held in the core, and in our tests on 54 other crystals with direct gaps over 1.2 eV, it missed the refractive index measured below the gap by 3% on average."}, "notes": ["The 4f electrons of Pr and Ho are held in the core, so every transition from or to them is missing, and the real crystal can absorb light below these onsets.", "Coordinates of k are in the reciprocal axes of the conventional cell.", "The remaining notes are on the crystal's structure and ground state.", "Pr and Ho are calculated as trivalent, with their 4f electrons held in the core, so those moments and levels are left out. Their PAW files are pslibrary's, regenerated with an added f projector that was set by agreement with VASP.", "Pr's filled 4f level can really lie above the anions' bands, and narrow the gap greatly.", "The gap in r²SCAN is usually too narrow, unless a real 4f level lies inside it."], "values": {"refractive_index_at_long_wavelengths": 1.85, "electronic_permittivity": 3.41, "refractive_index_at_589_nm": 1.88, "refractive_index_at_589_nm_by_polarisation": {"perpendicular to the ab plane": 1.82, "along b": 1.9, "along a": 1.91}, "birefringence_at_long_wavelengths": 0.077, "birefringence_at_589_nm": 0.083, "abbe_number": 38, "onset_of_direct_absorption_at_1_per_μm_eV": 4.9, "onset_above_band_gap_eV": 0.2, "onset_of_direct_absorption_at_10_per_μm_eV": 5.39, "direct_absorption_at_589_nm_per_μm": 0, "efficiency_of_an_ideal_solar_cell_0.5_μm_thick_by_direct_absorption_percent": 0.0}, "structure": {"cell": {"a": 6.192, "b": 3.569, "c": 6.856, "beta": 107.52}, "sites": [["Rb", "1a", 0, 0, 0], ["Rb", "1e", 0.5, 0.5, 0], ["Pr", "1f", 0, 0.5, 0.5], ["Ho", "1g", 0.5, 0, 0.5], ["O", "2m", 0.2413, 0, 0.6809], ["O", "2n", 0.2863, 0.5, 0.3225]], "relaxed_in": "r²SCAN", "starting_structure": "a calculated one from the Alexandria database"}, "ground_state": {"method": "r²SCAN", "program": "our DFT code", "energy_above_hull_meV_per_atom": 18, "magnetic_order_without_4f_moments": "none"}, "notes_on_the_results": {"notes": ["Every transition is moved up by 1.01 eV, which makes the least direct gap 4.70 eV, as in HSE06. That is also its band gap.", "The transition across r²SCAN's least direct gap, at the zone-boundary point k = (0.5, 0.5, −0.5), is weak: its Kane energy 2|p|²/m is 0.19 eV, as a mean over polarisations. The first transition at that point whose mean Kane energy is 1 eV or more lies 0.38 eV higher.", "Some polarisation reaches 1 per μm at 4.87 eV, and at 4.96 eV all of them do, a spread of 0.09 eV. The first polarisation lies at 33° from c and the last along b, 90° apart.", "Up to 12 eV, the mean ε₂, smoothed by 0.1 eV, has peaks of 2.6 at 7.7 eV, 4.7 at 9.6 eV and 3.5 at 11.3 eV.", "The onsets share the error of HSE06's gap. In our tests on crystals other than halides to which it gave 4 to 6 eV, HSE06 missed 14 measured band gaps by 0.4 eV on average, nearly always too narrow, and 28 edges of absorption by as much, either way."]}, "run_times": {"this_property": ["Our DFT code, HSE06 single point with band energies (8 atoms, 48 k-points, bands at 4 k-points): 44 s on 16 vCPUs (Intel Xeon).", "Our DFT code, r²SCAN single point with independent-particle optics, 2 runs (8 atoms, 120 k-points): 16 s (1 k-point for the optics, 27 empty bands) and 6.3 min (40 empty bands, k·p interpolation between the k-points) on 4 vCPUs (Intel Xeon).", "Together these used 38 vCPU-minutes."]}}